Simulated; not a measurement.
{"formula": "CaThN2", "space_group": "I4_1/amd", "property": "refractive index and optical absorption", "method": {"name": "r²SCAN with spin–orbit coupling, by independent particles, with the shift that would give HSE06's gap without the coupling, and without excitons, local fields or phonons", "program": "dft", "known_error": "In our tests it missed 15 measured gaps of compounds of Tl, Pb or Bi by 0.4 eV on average, mostly too low, and eight refractive indices were 4% too high."}, "notes": ["Each transition is smeared by 0.1 eV, which limits how well an onset is placed.", "The onsets share the error of HSE06's gap. In our tests on 150 semiconductors to which it gave 1 to 4 eV, HSE06 missed the measured gap by 0.3 eV on average, and was up to about 1 eV too narrow in ionic ones.", "The remaining notes are on the crystal's structure and ground state.", "The gap in r²SCAN is typically 20 to 30% too narrow, by our tests.", "With spin–orbit coupling a gap in r²SCAN is usually too narrow, so it needn't be nearer the real one than the gap without."], "caution": "Some of these results are doubtful; see the notes after them.", "values": {"refractive_index_at_long_wavelengths": 2.55, "electronic_permittivity": 6.49, "refractive_index_at_589_nm": 2.8, "refractive_index_at_589_nm_by_polarisation": {"across c": 2.81, "along c": 2.78}, "birefringence_at_long_wavelengths": 0.01, "birefringence_at_589_nm": 0.029, "abbe_number": null, "onset_of_direct_absorption_at_1_per_μm_eV": 2.24, "onset_above_band_gap_eV": 0.68, "onset_of_direct_absorption_at_10_per_μm_eV": 2.82, "direct_absorption_at_589_nm_per_μm": 0.44, "efficiency_of_an_ideal_solar_cell_0.5_μm_thick_by_direct_absorption_percent": 15.9}, "structure": {"origin_choice": 2, "cell": {"a": 5.021, "c": 10.628}, "sites": [["Ca", "4a", 0, 0.75, 0.125], ["Th", "4b", 0, 0.25, 0.375], ["N", "8e", 0, 0.25, 0.1444]], "relaxed_in": "r²SCAN", "starting_structure": "a calculated one from the Open Quantum Materials Database"}, "ground_state": {"method": "r²SCAN", "program": "dft", "energy_above_hull_meV_per_atom": 0, "magnetic_order": "none"}, "notes_on_the_results": {"notes": ["Every transition is moved up by 0.59 eV, which without the coupling would make the least direct gap 1.93 eV, as in HSE06. The coupling narrows r²SCAN's least direct gap by 0.30 eV, to 1.03 eV, which the shift makes 1.62 eV. It narrows r²SCAN's band gap by 0.33 eV, and the same change turns the 1.90 eV in HSE06 into 1.57 eV.", "Direct absorption that is under 1 per μm, but can still matter in a thick piece, begins at the least direct gap of 1.62 eV. The absorption at 589 nm is rough: near that height above the edge, a sum on this k-mesh without the coupling is up to 60% off the converged absorption. The absorption that is given below without the coupling is the converged one.", "Some polarisation reaches 1 per μm at 2.22 eV, and at 2.30 eV all of them do, a spread of 0.08 eV. By axis, it is first reached at 2.22 eV across c and 2.30 eV along c.", "Up to 9 eV, the mean ε₂, smoothed by 0.1 eV, has a peak of 7.1 at 7.3 eV.", "Light of 589 nm lies above the direct gap, so the index there is the real part of a complex one, which we haven't tested and which can change fast with the wavelength. The mean index rises by 0.2382 from 656 to 486 nm, for an Abbe number of 7.6, which doesn't count, since the crystal absorbs at or near those wavelengths.", "Sunlight (AM1.5G) offers 26.7 mA/cm² above the band gap of 1.57 eV, of which a film 500 nm thick on a mirror, with no reflection at its front, absorbs 13.8 by direct transitions. With only the radiative loss of a perfect absorber with that gap, a film's efficiency would be 15.9%.", "Without the coupling, by the same functional and shift, absorption would reach 1 per μm at 2.34 eV, which is 0.44 eV above its band gap of 1.90 eV; the spread between polarisations would be 0.45 eV; at 589 nm the absorption would be 0.92 per μm and the index 2.78; a film's efficiency would be 16.5%."]}, "run_times": {"this_property": ["HSE06 single point with band energies (8 atoms, 147 k-points, bands at 4 k-points): 9 s on 16 vCPUs (AMD EPYC).", "r²SCAN+SOC single point with band energies (8 atoms, 75 k-points, with a search for the band edges over many further k-points): 7 s on 16 vCPUs (AMD EPYC).", "r²SCAN+SOC single point with independent-particle optics (8 atoms, 432 k-points, 27,648-point k-mesh for the optics, 188 bands): 9.1 min on 16 vCPUs (AMD EPYC).", "r²SCAN single point with independent-particle optics (8 atoms, 432 k-points, 27,648-point k-mesh for the optics, 94 bands): 1.7 min on 16 vCPUs (Intel Xeon).", "r²SCAN single point with independent-particle optics (8 atoms, 128 k-points, 94 bands, k·p interpolation between the k-points): 35 s on 4 vCPUs (Intel Xeon).", "Together these used 3.0 vCPU-hours."]}}